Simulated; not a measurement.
{"fragment": "Al(C2H5)Cl", "formula": "AlC2H5Cl", "face": "RhAl(110)", "about": "Part of a network of reactions for the thermal atomic layer deposition of RhAl on itself. The slab was cut from the crystal at rev-vdW-DF2's lattice (a = 2.990 Å), and is 6.4 Å thick, with its lowest 50% of atoms held and Al and Rh outermost. In rev-vdW-DF2 it had the lowest surface energy of 8 endings of 5 low-index faces that aren't polar, each in its smallest cell, at chemical potentials midway between those of the film's equilibria with its two neighbouring solids. In rev-vdW-DF2's tests of this slab with Cl, CO and an adatom, a finer k-mesh than the energies' moved an energy of adsorption by up to 0.04 eV (2.3%), a wider cell (where the site was the same) by 0.009 eV (0.5%), and more held layers by 0.06 eV (3.7%), where the percentages are of those energies' mean size.", "method": "Plane-wave PAW DFT. rev-vdW-DF2 made the structures and vibrations, from starts that learned potentials proposed, and r²SCAN+rVV10, optB88-vdW and RPBE are single points on those structures. optB88-vdW is close kin to rev-vdW-DF2, so their agreement shows little, and RPBE has no dispersion, so it binds large fragments too weakly. A star marks what is adsorbed. Each fragment is alone in its cell on a clean face, where a film that grows is crowded and rough. Energies are electronic, with no zero-point energy unless they say so. The slab is Al32Rh32, with its lowest 32 atoms held, in a cell of 1.01 nm² by 25 Å, with a dipole correction. Its k-mesh is 2×2 shifted for structures and 3×3 for energies, which are extrapolated from a Gaussian smearing of 0.2 eV. Each energy had a search for lower electronic states. rev-vdW-DF2's also tested for a magnet, and the other methods have spin only where it found one. Free molecules and solids were relaxed in rev-vdW-DF2 too, in cells and meshes of their own, and each method has one cutoff for them and the slab. Atoms count as bonded within 1.22 times the sum of their covalent radii plus 0.1 Å, and hollows of different stacking aren't told apart. Wavenumbers are with the slab held still, so by the reduced mass the stretch of a bond to one of its atoms is too low, by up to about half where that atom is much the lighter.", "search": "The learned potential PET-MAD relaxed 112 starts, which were made by docking it at random sites. It then tried 64 changes to the lowest. Another learned potential relaxed 144 more starts. DFT relaxed 5 of the proposed structures.", "known_errors": ["Against 9 binding energies of H, O and small molecules on Ru, Rh and Ir, derived from measurements, the mean absolute error was 0.33 eV (29% of the mean size) in rev-vdW-DF2, 0.49 (43%) in r²SCAN+rVV10, 0.33 (29%) in optB88-vdW and 0.29 (25%) in RPBE. In rev-vdW-DF2, all of them were too strong. RPBE's error is mostly that of NH₃ and two alkanes, which it binds too weakly or not at all. In rev-vdW-DF2, 7 differences between them of over 0.2 eV (0.61 on average) were 25% off, and 100% had the right sign. So rev-vdW-DF2 missed our pass mark (0.2 eV and 25%, with differences under 50% off and 85% right in sign). Trends between faces are barely tested. No measured case had a halogen, a precursor or a large ligand, or was on Mo or a compound.", "In all 26 whole reactions that were checked against tabulated enthalpies (of metal halides, carbonyls and RuO₄), all four methods put the way from the gaseous precursor to the film too far uphill, by a mean 1.6 to 1.9 eV a molecule (47% to 57% of the mean size). Their spread doesn't show this error, and how it's shared among the steps is unknown.", "A random 75 early fragments were searched again, about three times as hard and from another seed. In rev-vdW-DF2 that found a state over 0.1 eV lower (3% of a mean formation energy) in 6 of them, by at most 0.8 eV. The larger ones among them had had about 50 to 65 starts on PET-MAD, where later ones have 112."], "first_starts_that_became_something_else_on_PET-MAD": {"Al(C2H5)* + Cl*": 17}, "formation_energy_eV": {"reaction": "Al(solid) + 2 CH4(g) + HCl(g) → Al(C2H5)Cl* + 2 H2(g)", "rev-vdW-DF2": -1.46, "r²SCAN+rVV10": -1.47, "optB88-vdW": -1.66, "RPBE": -0.51, "range": "1.15 eV, 90% of their mean size (0.20 eV without RPBE)", "signs": "agree"}, "in_rev-vdW-DF2": {"bonded": "Al to 2 Al and 2 Rh; Cl to 1 Al", "bonds_to_the_slab_Å": {"Al1–Rh(s)": [2.56, 2.56], "Al1–Al(s)": [2.82, 3.01], "Cl9–Al(s)": [2.5]}, "own_bonds_Å": {"Al1–C2": 1.97, "C2–H3": 1.1, "C2–H4": 1.1, "C2–C5": 1.53, "C5–H6": 1.1, "C5–H7": 1.1, "C5–H8": 1.1, "Al1–Cl9": 2.31}, "bader_charge_e": 0.4, "bader_charges_e": {"Al1": 1.94, "C2": -0.66, "H3": -0.0, "H4": -0.0, "C5": 0.02, "H6": -0.02, "H7": -0.0, "H8": -0.02, "Cl9": -0.85}, "work_function_eV": {"clean": 5.05, "with_it": 5.0}, "d_band_centre_of_the_bonded_atoms_when_clean_eV": -1.61, "largest_move_of_a_slab_atom_Å": 0.13, "wavenumbers_cm-1": "49 58 68 77 100 113 140 210 219 254 343 566 590 891 928 991 1152 1207 1361 1385 1433 1450 2906 2908 2943 2966 2966", "poses_and_their_eV_above_it_on_the_structures_mesh": [["Al to 2 Al and 2 Rh; Cl to 1 Al", 0.0], ["Al to 2 Al and 2 Rh; Cl to 1 Al", 0.03], ["Al to 1 Rh; Cl to 1 Rh", 0.15], ["Al to 1 Rh; Cl to 1 Rh", 0.22]], "structure_Å": "Al1 0.00 0.00 1.97; C2 0.83 -0.60 3.65; H3 1.06 0.32 4.23; H4 0.04 -1.12 4.22; C5 2.08 -1.48 3.53; H6 1.87 -2.41 2.98; H7 2.48 -1.77 4.52; H8 2.90 -0.97 2.99; Cl9 -1.81 1.28 2.61; Al(s) -1.74 1.23 0.11; Al(s) 1.81 -1.28 -0.06; Rh(s) 0.90 1.15 -0.13; Rh(s) -0.79 -1.23 -0.13"}, "run_times": ["a search for a fragment's poses with the learned potential PET-MAD (73 atoms): 449 s on 16 vCPUs (Intel Xeon).", "relaxations with a learned potential, and not DFT (73 atoms): 13 s on one shared H100.", "rev-vdW-DF2 relaxation of a slab, 6 runs (64 to 73 atoms): 21 to 253 s each on 16 vCPUs (AMD EPYC, Intel Xeon).", "rev-vdW-DF2 single point on a slab, with a search for lower electronic states, 3 runs (64 to 73 atoms): 12 to 429 s each on 16 vCPUs (AMD EPYC, Intel Xeon).", "r²SCAN+rVV10 single point on a slab, with a search for lower electronic states, 2 runs (64 to 73 atoms): 72 to 121 s each on 16 vCPUs (AMD EPYC).", "optB88-vdW single point on a slab, with a search for lower electronic states, 2 runs (64 to 73 atoms): 21 to 58 s each on 16 vCPUs (AMD EPYC, Intel Xeon).", "RPBE single point on a slab, with a search for lower electronic states, 2 runs (64 to 73 atoms): 18 to 38 s each on 16 vCPUs (AMD EPYC).", "rev-vdW-DF2 force constants of an adsorbate by finite differences in the DFT code, 2 runs (73 atoms): 229 to 271 s each on 16 vCPUs (AMD EPYC)."]}